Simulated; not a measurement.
{"formula": "Sc2O3", "space_group": "Ia-3", "property": "a dopant's or impurity's charge states, levels and formation energy", "of": {"defect": "interstitial Cu"}, "series": ["Guests between the atoms in Sc2O3 (Ia-3)", "Cu between the atoms in different crystals"], "results": {"r²SCAN": {"method": {"name": "r²SCAN supercell at one k-point, searched from several starting structures in PBEsol, corrected for its size, and set against HSE06's band edges, with the energies of the states that are stable or nearly so from a larger supercell of 160 atoms", "program": "VASP 6.6.1 for the supercells and the alignment of the band edges, and our DFT code for the host's permittivities, gap in HSE06 and competing phases, with our own scripts for the search, the relaxations and the size correction", "known_error": "As it's run here, against 10 measured levels of interstitials (all in Si or Ge), this method was 0.08 eV off on average, or 7% of the gap (18% at worst), where guessing mid-gap is 27% off. Any that it didn't find in the gap (2) count as at its edge. That passed our mark. The tests of the method as it's run here weren't blind: the calculation, and our rules for which values count, were refined after results on those cases had been seen, though nothing was fitted to them. Formation energies were checked only for 8 interstitial 3d metals in Si, and were 0.43 eV (16%) from measured ones on average, and mostly too low.", "formation_energies": "They are VASP's, all lowered by 0.06 eV, which is our DFT code's difference from it on single points at a charge of +1, each with its own elements. That is because VASP's PAW files here are lighter. At a charge of +3 the shifted energy still lies about 0.16 eV above our DFT code's."}, "values": {"host_band_gap_in_HSE06_eV": 5.69, "stable_charges": [3, 2, 1, -1], "further_charges_may_be_stable": true, "transition_levels": [{"charges": "+3/+2", "above_valence_band_eV": 0.81, "below_conduction_band_eV": 4.88}, {"charges": "+2/+1", "above_valence_band_eV": 1.78, "below_conduction_band_eV": 3.91}, {"charges": "+1/-1", "above_valence_band_eV": 4.7, "below_conduction_band_eV": 0.99}], "formation_energy_with_fermi_level_at_valence_band_top_eV": {"+3": -2.45, "+2": -1.64, "+1": 0.14, "-1": 9.55}, "formation_energy_with_fermi_level_in_mid_gap_eV": 2.99, "growth_for_these_energies": {"favours_the_defect": "most", "chemical_potentials_from_elements_at_0_K_eV": {"Cu": 0.0}, "in_equilibrium_with": ["elemental Cu"]}, "unpaired_electrons": {"+3": 2, "+2": 1, "+1": 0, "-1": 0}, "capture_of_a_carrier": {"charge_before": 2, "captures": "electron", "zero_phonon_line_eV": 3.91, "relaxation_energy_eV": 1.06, "mean_phonon_energy_meV": 64, "huang_rhys_factor": 16.7, "classical_barrier_to_nonradiative_capture_eV": 1.91, "emission_peak_if_radiative_eV": 2.85, "emission_width_at_300_K_eV": 0.67}}, "bader_charges": {"method": "Bader's partition of r²SCAN's density in our DFT code, on VASP's structures and spins, in units of e. They are usually much smaller than formal charges.", "by_the_cell's_charge": {"+3": {"guest": 1.22, "nearest_neighbours": [{"element": "O", "count": 6, "mean_charge": -1.29, "in_the_perfect_crystal": -1.4}]}, "+2": {"guest": 1.0, "nearest_neighbours": [{"element": "O", "count": 6, "mean_charge": -1.35, "in_the_perfect_crystal": -1.4}]}, "+1": {"guest": 0.63, "nearest_neighbours": [{"element": "Sc", "count": 3, "mean_charge": 2.06, "in_the_perfect_crystal": 2.09}, {"element": "O", "count": 6, "mean_charge": -1.38, "in_the_perfect_crystal": -1.4}]}, "−1": {"guest": -0.33, "nearest_neighbours": [{"element": "Sc", "count": 2, "mean_charge": 1.93, "in_the_perfect_crystal": 2.1}, {"element": "O", "count": 2, "mean_charge": -1.37, "in_the_perfect_crystal": -1.4}]}}}, "second_code": {"method": "Our DFT code repeated the stable states in r²SCAN as single points on VASP's structures and spins, with its own PAW files and its own energies of the elements. It then searched each for a lower electronic state, with the spin free and the atoms held. The structures, the band edges, any change in a larger supercell and any hydrogen-like estimate are taken from the first calculation, so those aren't checked.", "levels_above_valence_band": {"(+3/+2)": {"VASP_eV": 0.81, "dft_eV": 0.89, "difference_as_percent_of_the_gap": 1.3}, "(+2/+1)": {"VASP_eV": 1.78, "dft_eV": 1.87, "difference_as_percent_of_the_gap": 1.5}}, "formation_energy_from_the_elements_in_mid_gap": {"VASP_eV": 3.05, "dft_eV": 2.99, "difference_as_percent": -2.0}, "search_by_charge": {"+3": "It found no state more than 0.05 eV lower.", "+2": "It found no state more than 0.05 eV lower.", "+1": "It found no state more than 0.05 eV lower.", "−1": "It found no state more than 0.05 eV lower."}}, "g0w0": {"method": "Our DFT code ran G₀W₀ from r²SCAN, without spin–orbit coupling, on the host's own cell, with a k-mesh of 2×2×2, and on the defect's closed shells, with the supercell's 80 sites and one k-point. A closed shell's quasiparticle gives the level with the atoms held, and our own code corrects that for the cell's size, taking its charge as a point. VASP's energy of the relaxation that follows is added where an electron leaves, and subtracted where one arrives. A level that takes several electrons at once is the mean of its steps. These levels weren't converged in the cell's size or checked against measurements, and a d or f level can depend strongly on the functional from which G₀W₀ starts.", "host's_gap_eV": 6.34, "levels": {"(+2/+1)": {"r²SCAN's_level_as_percent_of_HSE06's_gap": 31, "G₀W₀'s_level_above_its_valence_band_eV": 2.04, "as_percent_of_its_gap": 32, "steps": [{"from_charge": 1, "to_charge": 2, "G₀W₀'s_level_with_the_atoms_held_eV": 1.03, "r²SCAN's_relaxation_energy_eV": 1.03, "change_in_a_larger_supercell_eV": -0.02}]}}}}, "HSE06": {"method": {"name": "HSE06 supercell at one k-point, with the atoms relaxed from where r²SCAN left them after a search in PBEsol, and corrected for its size, with r²SCAN's changes of energy in a larger supercell of 160 atoms", "program": "Our DFT code, after the semilocal runs in VASP 6.6.1, with our own scripts for the search, the relaxations and the size correction", "known_error": "As it's run here, against 9 measured levels of interstitials (all in Si or Ge), this method was 0.13 eV off on average, or 12% of the gap (28% at worst), where guessing mid-gap is 26% off. Any that it didn't find in the gap (2) count as at its edge. That missed our pass mark, since it lacked over a fifth of the levels. It gave no value for 1 more. The tests of the method as it's run here weren't blind: the calculation, and our rules for which values count, were refined after results on those cases had been seen, though nothing was fitted to them."}, "values": {"host_band_gap_eV": 5.71, "stable_charges": null, "transition_levels": [{"charges": "+3/+2", "above_valence_band_eV": 0.54, "below_conduction_band_eV": 5.18}, {"charges": "+2/+1", "above_valence_band_eV": 1.89, "below_conduction_band_eV": 3.82}, {"charges": "+1/-1", "above_valence_band_eV": null, "below_conduction_band_eV": null}], "capture_of_a_carrier": {"charge_before": 2, "captures": "electron", "zero_phonon_line_eV": 3.82, "relaxation_energy_eV": 1.3, "mean_phonon_energy_meV": 67, "huang_rhys_factor": 19.4, "classical_barrier_to_nonradiative_capture_eV": 1.22, "emission_peak_if_radiative_eV": 2.52, "emission_width_at_300_K_eV": 0.75}}}, "DD-RSH-CAM": {"method": {"name": "DD-RSH-CAM supercell at one k-point, with the atoms relaxed from where r²SCAN left them after a search in PBEsol, and corrected for its size, with r²SCAN's changes of energy in a larger supercell of 160 atoms", "program": "Our DFT code, after the semilocal runs in VASP 6.6.1, with our own scripts for the search, the relaxations and the size correction", "known_error": "As it's run here, against 9 measured levels of interstitials (all in Si or Ge), this method was 0.23 eV off on average, or 20% of the gap (54% at worst), and mostly too high, where guessing mid-gap is 26% off. Any that it didn't find in the gap (2) count as at its edge. That missed our pass mark, since it lacked over a fifth of the levels. It gave no value for 1 more. The tests of the method as it's run here weren't blind: the calculation, and our rules for which values count, were refined after results on those cases had been seen, though nothing was fitted to them."}, "values": {"host_band_gap_eV": 7.28, "stable_charges": null, "transition_levels": [{"charges": "+3/+2", "above_valence_band_eV": 0.91, "below_conduction_band_eV": 6.36}, {"charges": "+2/+1", "above_valence_band_eV": 3.44, "below_conduction_band_eV": 3.84}, {"charges": "+1/-1", "above_valence_band_eV": null, "below_conduction_band_eV": null}], "capture_of_a_carrier": {"charge_before": 2, "captures": "electron", "zero_phonon_line_eV": 3.84, "relaxation_energy_eV": 1.48, "mean_phonon_energy_meV": 70, "huang_rhys_factor": 21.1, "classical_barrier_to_nonradiative_capture_eV": 0.94, "emission_peak_if_radiative_eV": 2.36, "emission_width_at_300_K_eV": 0.81}}}}, "agreement": "This defect has no settled list of stable charges in HSE06 or DD-RSH-CAM, so the functionals aren't compared on those, or on whether it has donor or acceptor levels. Of the levels that can be compared, (+2/+1) differs most: r²SCAN, HSE06 and DD-RSH-CAM put it 31%, 33% and 47% of the way up their gaps, and differ by 16% of the gap. Levels that aren't settled in HSE06 and DD-RSH-CAM are left out of this comparison, and may differ more. These results aren't independent: the hybrids start from r²SCAN's structures and spins, or from each other's, and try no other charge, and r²SCAN takes HSE06's band edges.", "formation_energy_from_the_elements_in_mid_gap": {"about": "The guest comes from its element at 0 K, and any atom that it replaces returns to its own, so no compound limits their chemical potentials. The Fermi level is in the middle of HSE06's gap, and each method has its own lowest charge there. The elements have r²SCAN's structures and magnetic orders in each method, but for weak moments and moves worth under 0.05 eV, and any change that r²SCAN found in a larger supercell is added in each. Unless it's noted otherwise, the r²SCAN and rev-vdW-DF2 values are VASP's, shifted by our DFT code's difference from it on single points in r²SCAN. The HSE06 value comes from the same code and supercells as its levels, with no dispersion forces. The rev-vdW-DF2 value comes from single points in VASP on r²SCAN's structures and spins, at each charge within 0.5 eV of the lowest in r²SCAN. HSE06's and rev-vdW-DF2's formation energies haven't been checked against measurements.", "r²SCAN": {"program": "VASP, shifted towards our DFT code", "charge": 1, "energy_eV": 2.99}, "HSE06": {"no_value": "It isn't settled in this method."}, "rev-vdW-DF2": {"program": "VASP, shifted towards our DFT code", "charge": 1, "energy_eV": 3.0}, "agreement": {"on_the_sign": "they agree", "spread_eV": 0.01, "spread_as_percent_of_the_mean_size": 0}}, "explaining_quantities": {"about": "These are for the first supercell, and the charges that came out stable, except those whose energy is only an estimate. Each functional relaxes from the last one's structure, and stops once it's predicted to gain under 8 meV more (16 in r²SCAN, after its first step), so distances may be a few hundredths of an Å off its own minimum, or still the last one's. One k-point can split bonds that should be equal, by as much as 6% for a soft centre in a narrow gap, and so a splitting of that size doesn't show a real distortion. A guest's move off its site may be false too. Orbitals are Kohn–Sham ones at the supercell's one k-point, which misses the band edges, and count from that functional's own valence-band top with no correction for the cell's charge, so they aren't transition levels. The nearest atoms needn't all be bonded.", "host_band_edges_on_r²SCAN's_structure_with_the_mean_potentials_aligned": {"r²SCAN": {"valence_band_top_eV": 0.0, "conduction_band_bottom_eV": 4.45}, "HSE06": {"valence_band_top_eV": -0.68, "conduction_band_bottom_eV": 5.02}}, "host_static_permittivity_in_r²SCAN_principal_values": [15.6, 15.6, 15.6], "r²SCAN": {"moments_and_shares": "within VASP's atomic spheres", "by_charge": {"+3": {"nearest_atoms_Å": {"O": [2.02, 2.02, 2.03, 2.03, 2.03, 2.03]}, "largest_move_of_a_host_atom_Å": 0.2, "the_cell's_moment_μB": 2, "moment_on_the_guest_μB": 0.78, "highest_filled_orbital": {"eV": -0.14, "percent_on_the_guest": 0}, "lowest_empty_orbital": {"eV": 0.9, "percent_on_the_guest": 47}}, "+2": {"no_atom_moved_in_this_functional": true, "nearest_atoms_Å": {"O": [2.02, 2.02, 2.04, 2.04, 2.23, 2.24]}, "largest_move_of_a_host_atom_Å": 0.19, "the_cell's_moment_μB": 1, "moment_on_the_guest_μB": 0.54, "highest_filled_orbital": {"eV": 0.47, "percent_on_the_guest": 51}, "lowest_empty_orbital": {"eV": 1.43, "percent_on_the_guest": 60}}, "+1": {"no_atom_moved_in_this_functional": true, "nearest_atoms_Å": {"O": [2.09, 2.09, 2.11, 2.24, 2.27, 2.28], "Sc": [2.53, 2.55, 2.55]}, "largest_move_of_a_host_atom_Å": 0.15, "the_cell's_moment_μB": 0, "highest_filled_orbital": {"eV": 1.46, "percent_on_the_guest": 74}, "lowest_empty_orbital": {"eV": 4.66, "percent_on_the_guest": 0}}, "-1": {"nearest_atoms_Å": {"O": [1.96, 1.99], "Sc": [2.37, 2.37]}, "largest_move_of_a_host_atom_Å": 2.06, "the_cell's_moment_μB": 0, "highest_filled_orbital": {"eV": 2.31, "percent_on_the_guest": 31}, "lowest_empty_orbital": {"eV": 4.59, "percent_on_the_guest": 3}}}}, "HSE06": {"moments_and_shares": "Hirshfeld's and Voronoi's, in our DFT code", "by_charge": {"+3": {"is_settled": false, "nearest_atoms_Å": {"O": [2.01, 2.01, 2.01, 2.01, 2.01, 2.01]}, "largest_move_of_a_host_atom_Å": 0.21, "the_cell's_moment_μB": 2, "moment_on_the_guest_μB": 0.91, "highest_filled_orbital": {"eV": -0.05, "percent_on_the_guest": 1}, "lowest_empty_orbital": {"eV": 2.28, "percent_on_the_guest": 45}}, "+2": {"is_settled": false, "nearest_atoms_Å": {"O": [2.0, 2.0, 2.03, 2.03, 2.23, 2.23]}, "largest_move_of_a_host_atom_Å": 0.21, "the_cell's_moment_μB": 1, "moment_on_the_guest_μB": 0.65, "highest_filled_orbital": {"eV": 0.12, "percent_on_the_guest": 25}, "lowest_empty_orbital": {"eV": 3.35, "percent_on_the_guest": 63}}, "+1": {"is_settled": false, "nearest_atoms_Å": {"O": [2.1, 2.1, 2.12, 2.25, 2.27, 2.28], "Sc": [2.53, 2.54, 2.54]}, "largest_move_of_a_host_atom_Å": 0.14, "the_cell's_moment_μB": 0, "highest_filled_orbital": {"eV": 1.03, "percent_on_the_guest": 58}, "lowest_empty_orbital": {"eV": 5.94, "percent_on_the_guest": 0}}, "-1": {"is_settled": false, "nearest_atoms_Å": {"O": [1.95, 1.99], "Sc": [2.39, 2.39]}, "largest_move_of_a_host_atom_Å": 2.08, "the_cell's_moment_μB": 0, "highest_filled_orbital": {"eV": 2.88, "percent_on_the_guest": 34}, "lowest_empty_orbital": {"eV": 5.82, "percent_on_the_guest": 5}}}}, "DD-RSH-CAM": {"moments_and_shares": "Hirshfeld's and Voronoi's, in our DFT code", "by_charge": {"+3": {"is_settled": false, "nearest_atoms_Å": {"O": [1.98, 1.98, 1.98, 1.98, 1.98, 1.98]}, "largest_move_of_a_host_atom_Å": 0.25, "the_cell's_moment_μB": 2, "moment_on_the_guest_μB": 1.18, "highest_filled_orbital": {"eV": -0.02, "percent_on_the_guest": 1}, "lowest_empty_orbital": {"eV": 4.55, "percent_on_the_guest": 56}}, "+2": {"is_settled": false, "nearest_atoms_Å": {"O": [2.0, 2.0, 2.02, 2.03, 2.2, 2.21]}, "largest_move_of_a_host_atom_Å": 0.21, "the_cell's_moment_μB": 1, "moment_on_the_guest_μB": 0.83, "highest_filled_orbital": {"eV": -0.11, "percent_on_the_guest": 5}, "lowest_empty_orbital": {"eV": 7.16, "percent_on_the_guest": 62}}, "+1": {"is_settled": false, "nearest_atoms_Å": {"O": [2.1, 2.11, 2.12, 2.24, 2.26, 2.27], "Sc": [2.53, 2.54, 2.54]}, "largest_move_of_a_host_atom_Å": 0.14, "the_cell's_moment_μB": 0, "highest_filled_orbital": {"eV": 0.54, "percent_on_the_guest": 40}, "lowest_empty_orbital": {"eV": 7.49, "percent_on_the_guest": 0}}, "-1": {"is_settled": false, "nearest_atoms_Å": {"O": [1.96, 2.0], "Sc": [2.4, 2.4]}, "largest_move_of_a_host_atom_Å": 2.09, "the_cell's_moment_μB": 0, "highest_filled_orbital": {"eV": 3.51, "percent_on_the_guest": 35}, "lowest_empty_orbital": {"eV": 7.29, "percent_on_the_guest": 6}}}}}, "structure": {"host": {"relaxed_in": "r²SCAN", "relaxed_by": "our DFT code", "cell": {"a": 9.834}, "sites": [["Sc", "8a", 0, 0, 0], ["Sc", "24d", 0.2859, 0, 0.25], ["O", "48e", 0.0955, 0.1415, 0.6312]], "starting_structure": "a measured one from the Crystallography Open Database"}, "defect_in_r²SCAN": {"supercell_vectors_Å": [[0.0, 0.0, -9.834], [0.0, 9.834, 0.0], [9.834, 0.0, 0.0]], "the_16_nearest_atoms_from_the_guest_by_charge_Å": {"+3": [["O", 1.38, 0.93, 1.15], ["O", -1.38, -0.93, -1.15], ["O", -0.94, -1.15, 1.38], ["O", 0.94, 1.15, -1.38], ["O", -1.15, 1.39, 0.93], ["O", 1.15, -1.39, -0.93], ["Sc", -0.02, 0.33, 2.65], ["Sc", 2.65, 0.01, -0.33], ["Sc", -2.65, -0.02, 0.33], ["Sc", -0.33, -2.65, -0.02], ["Sc", 0.33, 2.65, 0.01], ["Sc", 0.02, -0.33, -2.65], ["O", 3.43, -1.06, 1.18], ["O", 1.06, -1.19, 3.43], ["O", -3.43, 1.06, -1.19], ["O", 1.18, -3.43, 1.06]], "+2": [["O", -0.94, -1.13, 1.38], ["O", 0.95, 1.13, -1.37], ["O", -1.12, 1.41, 0.97], ["O", 1.13, -1.4, -0.97], ["O", -1.54, -1.07, -1.22], ["O", 1.54, 1.07, 1.22], ["Sc", -2.61, -0.03, 0.31], ["Sc", -0.04, -0.37, -2.6], ["Sc", 2.61, 0.04, -0.31], ["Sc", 0.04, 0.37, 2.61], ["Sc", -0.36, -2.62, -0.03], ["Sc", 0.37, 2.62, 0.04], ["O", 1.18, -3.41, 1.06], ["O", -1.17, 3.41, -1.05], ["O", -1.06, 1.17, -3.42], ["O", 1.07, -1.17, 3.42]], "+1": [["O", -1.14, -1.05, 1.4], ["O", 1.08, -1.38, -1.14], ["O", 1.4, 1.16, 1.07], ["O", -1.59, -0.94, -1.27], ["O", -1.27, 1.62, 0.97], ["O", 0.97, 1.29, -1.61], ["Sc", -0.46, -2.48, -0.11], ["Sc", -0.11, 0.49, 2.5], ["Sc", 2.5, 0.13, -0.47], ["Sc", -2.64, 0.12, 0.26], ["Sc", -0.08, -0.23, -2.65], ["Sc", 0.26, 2.66, -0.09], ["O", 1.07, -3.3, 0.97], ["O", 0.97, -1.05, 3.32], ["O", 3.32, -0.94, 1.07], ["O", -3.49, 1.18, -1.27]], "-1": [["O", -0.15, -1.66, 1.03], ["O", 1.64, 0.56, 0.99], ["Sc", 0.77, 2.19, -0.45], ["Sc", -2.14, -0.82, -0.58], ["Sc", 0.64, -0.53, -2.5], ["Sc", 0.69, -0.52, 2.57], ["O", -0.73, -2.01, -1.79], ["O", 1.88, 1.04, -1.8], ["O", 2.01, -1.7, -1.32], ["O", -2.9, 0.63, 0.69], ["Sc", 0.6, -2.99, -0.39], ["Sc", 3.09, -0.17, -0.37], ["O", -0.6, 2.96, 1.01], ["O", -2.77, 0.58, -1.82], ["O", -0.63, 1.02, 3.18], ["Sc", -2.13, 1.95, 2.04]]}}}, "notes": {"on all the methods": ["Charges from +3 to −1 were calculated, in a supercell of 80 atoms whose images lie 9.8 Å apart. There, at one mean-value k-point, away from Γ, VASP relaxed 83 defect structures with PBEsol, and then, with r²SCAN, the best at each charge that the defect held. A relaxation stops, often at its first step in the second functional, once it is predicted to gain under 4 meV more in the first or 8 meV in the second (16 after its first step), and that gain is counted. One that runs out of steps may have up to 50 meV left. The size correction (after Kumagai and Oba) uses a static permittivity of 15.6. Of the structures in PBEsol, 60 began from random places, at charges of +3, +2, +1, 0 and −1, and four of these came to no usable end. Where PBEsol left other forms near the best there, the lowest few were relaxed in r²SCAN too. Last, four in PBEsol began from the best structure of a nearby charge. That stage, with its finds carried to nearby charges, lowered the first supercell's own state by 0.37 eV at −1.", "No charge more positive than +3 was calculated, though it may reach one, so a level may be missing, and the formation energy too high.", "Only its likeliest places and some random ones were calculated, so a lower one may have been missed.", "A guest that takes a host atom's site, and leaves that atom between the others, can count as this defect too, but the search often misses such forms. The values aren't compared with those of the two as separate defects, which may cost less.", "At a charge of −1 it has pushed one O so far that it may have taken that atom's site, and left that atom as the interstitial. The two may then cost less apart.", "Only the nearest neighbours are listed, so longer bonds may be left out.", "Every value leaves out spin–orbit coupling, which in r²SCAN hardly changes the host's gap.", "The host was relaxed with its symmetry kept. On a coarser k-mesh that both codes took, VASP's gap with the supercell's PAW files differs from our DFT code's in HSE06 by −0.010 eV (−0.2%), and in DD-RSH-CAM by +0.015 eV (+0.2%).", "DD-RSH-CAM's share of exact exchange comes from the electronic permittivity in r²SCAN, and wasn't made self-consistent. Fitted to the screening in the random-phase approximation on r²SCAN's bands, its inverse range is 1.45 Å⁻¹.", "The search can still miss a lower structure. In 91 settled defects of a random sample, twelve further random starting structures at each charge that they held lowered the least energy at some Fermi level by over 0.1 eV in 11, in r²SCAN's first supercell. The median of those falls was 0.4 eV (17% of the gap), and the largest 1.9 eV. Counting unstable charges too, 27 of 424 states fell by over 0.1 eV. This record's values include no such further random structures.", "At a charge of −1, the stage with random starts replaced the search's earlier state, for a gain of under 0.5 eV. That earlier state didn't go on to any larger supercell or hybrid, where it could be the lower. ", "To scale any error here, 0.1 eV is 1.8% of this crystal's gap in HSE06. The tests and other runs of ours that the methods' notes cite mostly used earlier builds of the programs."], "on r²SCAN": ["Aligned by the mean electrostatic potential, HSE06's valence-band top lies 0.68 eV below r²SCAN's, and its conduction-band bottom 0.57 eV above r²SCAN's, whose gap is 4.45 eV with the supercell's settings. Unless it is said below, a deep level stays put while those edges move, so its depth changes by that edge's shift.", "With r²SCAN, VASP also relaxed the states that are stable or nearly so in a larger supercell, of 160 atoms whose images lie 13.9 Å apart, and corrected them likewise. That changed their energies by +0.06 eV at +3, +0.02 eV at +2, 0.00 eV at +1 and −0.09 eV at −1. The results include those changes, while the structures and the relaxation that follows a capture are the first cell's. Any other charge takes the change of the nearest one that was repeated. Counting from the valence-band top, the first cell alone gave (+3/+2) at 0.85 eV; (+2/+1) at 1.80 eV; (+1/−1) unsettled at 4.75 eV.", "The level (+1/−1) is where those two charges cross, but the charge 0 may be stable between them, since the search for a trapped electron found, as its lowest, one that has at most a quarter of its orbital on any one atom, and whose depth this method can't give. Such a carrier can still be a small polaron that one atom shares with its neighbours. By r²SCAN or r²SCAN+rVV10, with the self-interaction taken out, most that we examined had over two thirds of their orbital on seven atoms. The charge of −1 may not be stable at all, since the state at a charge of 0 may lie lower.", "At a charge of +1, it has 6 O at 2.09 to 2.28 Å and 3 Sc at 2.54 Å. At a charge of +2, with one unpaired electron and 52% of the atoms' spin on one Cu, it has 6 O at 2.02 to 2.24 Å. At a charge of +3, with two unpaired electrons and 39% of the atoms' spin on one Cu, it has 6 O at 2.03 Å. At a charge of −1, it has 2 O at 1.96 to 1.99 Å and 2 Sc at 2.37 Å, and one O atom has moved 2.1 Å away from it.", "At a charge of +2 the defect can capture an electron from the conduction-band bottom, which frees 3.91 eV. The atoms then move, by 2.3 amu^½ Å in mass-weighted distance, and give 1.06 eV to phonons, so the emission peaks at 2.85 eV. Of that relaxation, 0.31 eV is the correction for the cell's size, mostly for the ions' polarisation beyond it. The motion and its forces are only those within the cell. By the forces that set off that motion, the phonons' mean energy is 64 meV, and so the Huang–Rhys factor is 17. That makes the band 0.61 eV wide at half its height in the cold, and 0.67 eV at 300 K. The two states' parabolas cross 1.9 eV up, which is the classical barrier to capture without light. Any error in HSE06's gap passes into these energies. Stiff modes rule the phonons' mean energy, so the Huang–Rhys factor is a lower bound. This isn't the light of a transition within Cu's own d or f shells, which wasn't calculated. In our tests of an earlier version of this method in GaN, emission peaks were 0.15 to 0.9 eV too low, or 4 to 26% of its gap.", "Where Cu has a partly filled d or f shell, its levels are less sure, since r²SCAN misplaces such a shell.", "These further numbers aren't settled. A state at a charge of 0 isn't counted, since a carrier might trap itself more deeply. If it is counted, then by r²SCAN's own states, at +3, +2, +1, 0 and −1, the metastable (+1/0) lies 0.74 eV below the conduction-band bottom. At a charge of 0 the search for a trapped electron found one that is bound by 0.68 eV, but only 20% of it lies on its leading atom. The distortion that traps the electron costs 1.18 eV, so that its light would peak at 3.83 eV.", "With the Fermi level less than 0.82 eV above the valence-band top its energy is below zero, so it would form until it had pushed the Fermi level back.", "HSE06 often makes so wide a gap too narrow, by a few tenths of an eV or, in the widest, by over 2 eV, so levels may lie further from one edge or both than is given, and one just inside the true gap may be missed. The edges' error also passes into the formation energies of charged states, and of those with a shallow or localised carrier.", "The chemical potentials rest on energies at 0 K in r²SCAN, by our DFT code, of the elements, the host and any competing phases, each relaxed within its symmetry and searched for lower magnetic states in small cells. Those phases were picked from lists of known and predicted crystals by earlier calculations and learned potentials' estimates, so one may have been missed. Unmeasured cells that seem to be only the host with a little of the guest weren't counted."], "on HSE06": ["Our DFT code then relaxed the perfect cell and five of the defect's structures in HSE06, on the same lattice. The perfect cell's atoms moved by up to 0.01 Å, which gained 0.01 eV, and the defect's structures were given the same moves beforehand. The valence-band top and the gap of 5.71 eV are HSE06's by our DFT code for the crystal's own cell, whose atoms were relaxed likewise, but on a k-mesh and with its symmetry kept. That widened the gap by 0.02 eV.", "At each structure's end our DFT code searched for a lower electronic state, with the net spin free. The atoms were held in that search, so it can miss a state that is lower only once they have moved. For the states that count it found none more than 0.03 eV lower.", "With r²SCAN, VASP also relaxed the states that are stable or nearly so in a larger supercell, of 160 atoms whose images lie 13.9 Å apart, and corrected them likewise. That changed their energies by +0.06 eV at +3, +0.02 eV at +2, 0.00 eV at +1 and −0.09 eV at −1. HSE06 wasn't run in that cell, and its energies at those charges are given the same changes. Any other charge takes the change of the nearest one that was repeated.", "As the Fermi level rises through the gap, the defect's charge seems to go from +3 to +2, then +1, then −1. (+3/+2) lies 0.54 eV above the valence-band top and 5.18 eV below the conduction-band bottom. (+2/+1) lies 1.89 eV above the valence-band top and 3.82 eV below the conduction-band bottom. (+1/−1) isn't settled: at a charge of 0, the search for a trapped electron found, as its lowest, one that has at most a quarter of its orbital on any one atom, and whose depth this method can't give. Such a carrier can still be a small polaron that one atom shares with its neighbours. By r²SCAN or r²SCAN+rVV10, with the self-interaction taken out, most that we examined had over two thirds of their orbital on seven atoms. Whatever that state's energy, the charges +1 and −1 cross 4.86 eV above the valence-band top and 0.85 eV below the conduction-band bottom, so the donor level is at least that deep. The charge of −1 may not be stable at all, since the state at a charge of 0 may lie lower.", "Counting from the valence-band top, the study from r²SCAN's energies, in HSE06's gap of 5.69 eV on r²SCAN's structure, has (+3/+2) at 0.81 eV; (+2/+1) at 1.78 eV; (+1/−1) unsettled at 4.70 eV.", "At a charge of +1, it has 6 O at 2.10 to 2.28 Å and 3 Sc at 2.54 Å. At a charge of +2, with one unpaired electron and 63% of the atoms' spin on one Cu, it has 6 O at 2.00 to 2.23 Å. At a charge of +3, with two unpaired electrons and 44% of the atoms' spin on one Cu, it has 6 O at 2.01 Å. At a charge of −1, it has 2 O at 1.95 to 1.99 Å, and one O atom has moved 2.1 Å away from it.", "The defect's own relaxation in HSE06 gained 0.04 eV at +3, 0.02 eV at +2, 0.01 eV at +1 and 0.03 eV at −1.", "At a charge of +2 the defect can capture an electron from the conduction-band bottom, which frees 3.82 eV. The atoms then move, by 2.4 amu^½ Å in mass-weighted distance, and give 1.30 eV to phonons, so the emission peaks at 2.52 eV. Of that relaxation, 0.33 eV is the correction for the cell's size, mostly for the ions' polarisation beyond it. The motion and its forces are only those within the cell. By the forces that set off that motion, the phonons' mean energy is 67 meV, and so the Huang–Rhys factor is 19. That makes the band 0.69 eV wide at half its height in the cold, and 0.75 eV at 300 K. The two states' parabolas cross 1.2 eV up, which is the classical barrier to capture without light. Any error in HSE06's gap passes into these energies. Stiff modes rule the phonons' mean energy, so the Huang–Rhys factor is a lower bound. This isn't the light of a transition within Cu's own d or f shells, which wasn't calculated. This hybrid's light, as it's calculated here, wasn't checked against measurement.", "Where Cu has a partly filled d or f shell, its levels are less sure, since its starting structures and spins come from semilocal functionals, and a hybrid too can misplace such a shell.", "These further numbers aren't settled. A state at a charge of 0 isn't counted, since a carrier is held only weakly or loosely, and a distortion that wasn't calculated might trap it. If it is counted, then by HSE06's own states, at +3, +2, +1, 0 and −1, the metastable (+1/0) lies 0.55 eV below the conduction-band bottom, and the uncounted state at a charge of 0 misses being stable by 0.31 eV.", "HSE06 often makes so wide a gap too narrow, by a few tenths of an eV or, in the widest, by over 2 eV, so levels may lie further from one edge or both than is given, and one just inside the true gap may be missed."], "on DD-RSH-CAM": ["Our DFT code then relaxed the perfect cell and five of the defect's structures in DD-RSH-CAM, on the same lattice. The perfect cell's atoms moved by up to 0.01 Å, which gained 0.05 eV, and the defect's structures were given the same moves beforehand. The valence-band top and the gap of 7.28 eV are DD-RSH-CAM's by our DFT code for the crystal's own cell, whose atoms were relaxed likewise, but on a k-mesh and with its symmetry kept. That widened the gap by 0.05 eV. DD-RSH-CAM's share of exact exchange falls from 100% at short range to 24% at long range, which is the inverse of the crystal's electronic permittivity, and is half way between at 0.3 Å.", "At each structure's end our DFT code searched for a lower electronic state, with the net spin free. The atoms were held in that search, so it can miss a state that is lower only once they have moved. For the states that count it found none more than 0.03 eV lower.", "With r²SCAN, VASP also relaxed the states that are stable or nearly so in a larger supercell, of 160 atoms whose images lie 13.9 Å apart, and corrected them likewise. That changed their energies by +0.06 eV at +3, +0.02 eV at +2, 0.00 eV at +1 and −0.09 eV at −1. DD-RSH-CAM wasn't run in that cell, and its energies at those charges are given the same changes. Any other charge takes the change of the nearest one that was repeated.", "As the Fermi level rises through the gap, the defect's charge seems to go from +3 to +2, then +1, then −1. (+3/+2) lies 0.91 eV above the valence-band top and 6.36 eV below the conduction-band bottom. (+2/+1) lies 3.44 eV above the valence-band top and 3.84 eV below the conduction-band bottom. (+1/−1) isn't settled: at a charge of 0, the search for a trapped electron found, as its lowest, one that has at most a quarter of its orbital on any one atom, and whose depth this method can't give. Such a carrier can still be a small polaron that one atom shares with its neighbours. By r²SCAN or r²SCAN+rVV10, with the self-interaction taken out, most that we examined had over two thirds of their orbital on seven atoms. Whatever that state's energy, the charges +1 and −1 cross 5.89 eV above the valence-band top and 1.39 eV below the conduction-band bottom, so the donor level is at least that deep. The charge of −1 may not be stable at all, since the state at a charge of 0 may lie lower.", "Counting from the valence-band top, the study from r²SCAN's energies, in HSE06's gap of 5.7 eV, has (+3/+2) at 0.81 eV; (+2/+1) at 1.78 eV; (+1/−1) unsettled at 4.70 eV. That puts (+3/+2) 4.88 eV and (+2/+1) 3.91 eV below HSE06's conduction-band bottom.", "At a charge of +1, it has 6 O at 2.10 to 2.27 Å and 3 Sc at 2.54 Å. At a charge of +2, with one unpaired electron and 79% of the atoms' spin on one Cu, it has 6 O at 2.00 to 2.21 Å. At a charge of +3, with two unpaired electrons and 56% of the atoms' spin on one Cu, it has 6 O at 1.98 Å. At a charge of −1, it has 2 O at 1.96 to 2.00 Å, and one O atom has moved 2.1 Å away from it.", "The defect's own relaxation in DD-RSH-CAM gained 0.17 eV at +3, 0.05 eV at +2, 0.02 eV at +1 and 0.06 eV at −1.", "At a charge of +2 the defect can capture an electron from the conduction-band bottom, which frees 3.84 eV. The atoms then move, by 2.3 amu^½ Å in mass-weighted distance, and give 1.48 eV to phonons, so the emission peaks at 2.36 eV. Of that relaxation, 0.35 eV is the correction for the cell's size, mostly for the ions' polarisation beyond it. The motion and its forces are only those within the cell. By the forces that set off that motion, the phonons' mean energy is 70 meV, and so the Huang–Rhys factor is 21. That makes the band 0.76 eV wide at half its height in the cold, and 0.81 eV at 300 K. The two states' parabolas cross 0.94 eV up, which is the classical barrier to capture without light. Any error in DD-RSH-CAM's gap passes into these energies. Stiff modes rule the phonons' mean energy, so the Huang–Rhys factor is a lower bound. This isn't the light of a transition within Cu's own d or f shells, which wasn't calculated. This hybrid's light, as it's calculated here, wasn't checked against measurement.", "Where Cu has a partly filled d or f shell, its levels are less sure, since its starting structures and spins come from semilocal functionals, and a hybrid too can misplace such a shell.", "These further numbers aren't settled. A state at a charge of 0 isn't counted, since a carrier is held only weakly or loosely, and a distortion that wasn't calculated might trap it. If it is counted, then by DD-RSH-CAM's own states, at +3, +2, +1, 0 and −1, the metastable (+1/0) lies 1.04 eV below the conduction-band bottom, and the uncounted state at a charge of 0 misses being stable by 0.35 eV.", "In our tests on oxides of Zn, Cd or main-group metals, DD-RSH-CAM's gap was usually wider than the measured one, in nine of them by 0.7 eV on average. So this gap may be too wide, and levels may lie nearer one edge or both than is given."]}, "run_times": ["HSE06 single point, with a search for lower states, in our DFT code (80 atoms): 18 s on one H200.", "HSE06 relaxation, with a search for lower states, in our DFT code (80 atoms): 15 s on one H200.", "HSE06 band edges of the host in our DFT code (40 atoms): 44 s on 16 vCPUs (AMD EPYC).", "HSE06 relaxation of the host's own cell in our DFT code (40 atoms): 368 s on 8 vCPUs (Intel Xeon).", "HSE06 band edges of the host in our DFT code (40 atoms): 79 s on 8 vCPUs (AMD EPYC).", "HSE06 relaxation, with a search for lower states, in our DFT code, 6 runs (81 atoms): 561 to 2,143 s each on 8 vCPUs (AMD EPYC, Intel Xeon).", "DD-RSH-CAM single point, with a search for lower states, in our DFT code, 2 runs (80 to 81 atoms): 509 to 780 s each on 8 vCPUs (AMD EPYC).", "DD-RSH-CAM relaxation, with a search for lower states, in our DFT code, 7 runs (80 to 81 atoms): 453 to 3,292 s each on 8 vCPUs (AMD EPYC, Intel Xeon).", "DD-RSH-CAM band edges of the host in our DFT code, 2 runs (40 atoms): 67 to 193 s each on 16 vCPUs (AMD EPYC, Intel Xeon).", "DD-RSH-CAM relaxation of the host's own cell in our DFT code (40 atoms): 847 s on 8 vCPUs (Intel Xeon).", "HSE06 single point, with a search for lower states, in our DFT code (81 atoms): 432 s on 8 vCPUs (Intel Xeon).", "HSE06 single point of a reference in our DFT code (1 atoms): 38 s on 8 vCPUs (AMD EPYC).", "r²SCAN single point, with a search for lower states, in our DFT code, 5 runs (80 to 81 atoms): 55 to 229 s each on 8 vCPUs (AMD EPYC, Intel Xeon).", "r²SCAN single point of a reference in our DFT code (1 atoms): 4 s on 8 vCPUs (AMD EPYC).", "G₀W₀ of the host in our DFT code (40 atoms): 17 s on 16 vCPUs (AMD EPYC).", "G₀W₀ of a doped supercell in our DFT code (81 atoms): 247 s on 16 vCPUs (Intel Xeon)."]}